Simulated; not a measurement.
{"formula": "K2NaInAs2", "space_group": "Ibam", "property": "spin–orbit splittings at the band edges", "method": {"name": "r²SCAN with spin–orbit coupling", "program": "dft", "known_error": "In our tests on 11 semiconductors with no atom heavier than tellurium, r²SCAN's split-off energies were typically 5% under the measured ones (in Carrier and Wei, arXiv:cond-mat/0403409), while its gaps are usually too narrow, and its spin splittings have had only one test against measurement (Sakano et al., arXiv:1205.3005)."}, "notes": ["The bands, and so the gap, were made self-consistent with spin–orbit coupling, with no atom moved.", "The crystal has an inversion, which with time reversal keeps every level twofold, so no band's spins are split.", "The remaining notes are on the crystal's structure and ground state.", "A real form can lie above another if it is made at high pressure or temperature. DFT can also misrank two forms, as r²SCAN puts rutile above anatase, and hcp Co above bcc.", "The gap in r²SCAN+rVV10 is typically 20 to 30% too narrow, by our tests."], "caution": "Some of these results are doubtful; see the notes after them.", "values": {"r²SCAN_gap_without_the_coupling_eV": 1.23, "r²SCAN_gap_with_the_coupling_eV": 1.19, "valence_top_at": "Γ", "conduction_bottom_at": "Γ", "valence_spin_splitting_meV": 0, "valence_spin_splitting_coefficient_α_eV_Å": 0, "conduction_spin_splitting_meV": 0, "conduction_spin_splitting_coefficient_α_eV_Å": 0}, "structure": {"cell": {"a": 6.72, "b": 15.215, "c": 6.738}, "sites": [["K", "8j", 0.2385, 0.175, 0], ["Na", "4a", 0, 0, 0.25], ["In", "4b", 0.5, 0, 0.25], ["As", "8j", 0.2192, 0.398, 0]], "relaxed_in": "r²SCAN+rVV10", "starting_structure": "a measured one from the Crystallography Open Database"}, "ground_state": {"method": "r²SCAN+rVV10", "program": "dft", "energy_above_hull_meV_per_atom": 9, "magnetic_order": "none"}, "notes_on_the_results": {"notes": ["Without the coupling, the valence edge at Γ has three levels within 283 meV. With it, the second pair of levels there lies 154 meV lower than the first, and the third 395 meV lower. The closest fit to one threefold level has a split-off energy of 240 meV. That doesn't count as a value, since without the coupling another level lies only 214 meV beyond them, and may be among those pairs.", "Without the coupling, the conduction edge isn't a threefold level that lies clear of the other bands, so it gets no split-off energy.", "The remaining notes are on the crystal's structure and ground state.", "The crystal lies 9 meV per atom above another structure of this formula, one built by analogy with a form of K₂LiInAs₂, in space group Cmce."]}, "run_times": {"this_property": ["r²SCAN single point, 2 runs (12 atoms): 11 s (32 k-points) and 16 s (120 k-points) on 4 vCPUs (AMD EPYC).", "r²SCAN single point with band energies (12 atoms, 32 k-points, bands at 61 k-points): 10 s on 16 vCPUs (AMD EPYC).", "r²SCAN single point with band energies (12 atoms, 32 k-points, bands at 15 k-points): 12 s on 4 vCPUs (AMD EPYC).", "r²SCAN+SOC single point with band energies (12 atoms, 32 k-points, with a search for the band edges over many further k-points): 22 s on 16 vCPUs (AMD EPYC).", "Together these used 11 vCPU-minutes."]}}